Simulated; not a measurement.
{"formula": "ScRuSbO6", "space_group": "P4_2nm", "property": "a calculation that gave no result", "of": {"calculation": "magnetocrystalline anisotropy", "settings": {"functional": "r2SCAN", "self-consistent": false}}, "method": {"name": "magnetocrystalline anisotropy, for the crystal as relaxed in r²SCAN", "program": "dft"}, "notes": ["The remaining notes are on the crystal's structure and ground state.", "The magnetic orders were compared without spin–orbit coupling, which is strong on Ru, and can change which is lowest.", "r²SCAN can choose the wrong magnetic order, or give one to a crystal that really has none."], "caution": "The crystal's structure or ground state is in some doubt; see the notes after the results.", "structure": {"cell": {"a": 4.679, "c": 9.415}, "sites": [["Sc", "2a", 0, 0, 0], ["Ru", "2a", 0, 0, 0.3304], ["Sb", "2a", 0, 0, 0.664], ["O", "4c", 0.1866, 0.1866, 0.4956], ["O", "4c", 0.2004, 0.2004, 0.1661], ["O", "4c", 0.2017, 0.2017, 0.8235]], "relaxed_in": "r²SCAN", "starting_structure": "a calculated one from the Alexandria database"}, "ground_state": {"method": "r²SCAN", "program": "dft", "energy_above_hull_meV_per_atom": 39, "magnetic_order": "antiferromagnetic"}, "notes_on_the_results": {"notes": ["The anisotropy is not settled, since the spins' response to spin–orbit coupling could not be solved in second variation. Self-consistent runs, which don't need that response, weren't made.", "The remaining notes are on the crystal's structure and ground state.", "Without a U, the gap in r²SCAN of a compound with moments on an open d shell can be several times too narrow."]}, "run_times": {"this_calculation": ["r²SCAN single point with force-theorem magnetic anisotropy, stopped by an error (36 atoms, 32 k-points, spin-polarised): 88 s on 16 vCPUs (AMD EPYC).", "r²SCAN single point (36 atoms, 32 k-points, spin-polarised): 1.8 min on 4 vCPUs (AMD EPYC).", "pymatgen, Ewald sums of magnetic dipoles: 1 s on 4 vCPUs (AMD EPYC).", "Together these used 31 vCPU-minutes."]}}